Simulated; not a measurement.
{"formula": "Mg2HfAu3", "space_group": "P4/mmm", "property": "Bader charges", "method": {"name": "r²SCAN, with Bader's analysis of the density", "program": "our DFT code", "known_error": "In our tests on over 100 crystals, our DFT code's and VASP's mean charges of an element differed by 0.01 e in the median, and by about 0.3 e at most, in perchlorates, where our DFT code's match a calculation with all the electrons."}, "notes": ["A Bader charge is not an oxidation state: in a salt it's usually smaller, and in an alloy it also counts how the atoms share the space.", "Our own script averages the atoms' charges, and gives any maximum of the density on a bond between two like atoms of a non-metal or metalloid to those atoms.", "The values leave out spin–orbit coupling.", "The remaining notes are on the crystal's structure and ground state.", "r²SCAN can give a metal moments that are too large, or that the real one lacks, and can choose the wrong order."], "caution": "Some of these results are doubtful; see the notes after them.", "structure": {"cell": {"a": 3.226, "c": 10.453}, "sites": [["Mg", "2g", 0, 0, 0.3397], ["Hf", "1a", 0, 0, 0], ["Au", "1d", 0.5, 0.5, 0.5], ["Au", "2h", 0.5, 0.5, 0.1748]], "relaxed_in": "r²SCAN", "starting_structure": "a calculated one from the Alexandria database"}, "values": {"mean_charges_e": null}, "ground_state": {"method": "r²SCAN", "program": "our DFT code", "energy_above_hull_meV_per_atom": 35, "magnetic_order": "antiferromagnetic", "kind_of_order_is_decided_in_this_method": false}, "notes_on_the_results": {"notes": ["A run for this analysis departs from the ground state's: a moment differs by 0.32 μB. So one of the two isn't converged, or they are in different states. For that reason its figures, which follow, don't count as the crystal's values.", "Bader charges, in e, as each element's mean: Mg +1.61, Hf +1.65 and Au −1.62.", "The atoms' regions have mean volumes, in Å³, of: Mg 5.7, Hf 14.1 and Au 27.7.", "The remaining notes are on the crystal's structure and ground state.", "The magnetic order is undecided, since the lowest states are too close to rank with confidence."]}, "run_times": {"this_property": ["Our DFT code, r²SCAN single point with Bader charges, 2 runs (12 atoms, 512 k-points, spin-polarised): 31 to 33 s each on 16 vCPUs (AMD EPYC)."]}}